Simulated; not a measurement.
{"formula": "Li2BaPu2O7", "space_group": "I4/mmm", "property": "effective masses", "method": {"name": "r²SCAN without spin–orbit coupling or phonons, as the bare bands' conductivity masses, averaged over each edge's carriers at 300 K", "program": "The DFT code and BoltzTraP2 26.3.1"}, "notes": ["A carrier's mass is the harmonic mean over directions.", "The distance to the next band is the least at one k-point, among the states within 0.1 eV of the edge.", "The masses are averaged over magnetic domains.", "The moments are held in their order, which a real crystal may have lost at 300 K. Another order, even of nearly the same energy, can halve or double a heavy mass.", "Values are capped at 50 mₑ. A heavier mass is only rough, and the interpolation's noise can make it far too light.", "In reality an actinide's 5f bands are much changed by spin–orbit coupling and by correlation, which are left out, so the figures for any edge that is made of them are only a rough guide.", "Coordinates of k are in the reciprocal axes of the conventional cell.", "The remaining notes are on the crystal's structure and ground state.", "A partly filled 5f shell has several states in r²SCAN, and a calculation can end in one that is up to 0.1 eV per atom above the lowest, with another gap and another ranking of the magnetic orders.", "r²SCAN puts the filled 5f levels of plutonium too high and the empty ones too low, so the real gap may be much wider than r²SCAN's, as it was by 1.5 to 2 eV in our tests of three dioxides.", "r²SCAN can choose the wrong magnetic order, or give one to a crystal that really has none."], "caution": "Some of these results are doubtful; see the notes after them.", "structure": {"cell": {"a": 4.292, "c": 18.186}, "sites": [["Li", "4d", 0, 0.5, 0.25], ["Ba", "2a", 0, 0, 0], ["Pu", "4e", 0, 0, 0.3806], ["O", "2b", 0, 0, 0.5], ["O", "4e", 0, 0, 0.2711], ["O", "8g", 0, 0.5, 0.11]], "relaxed_in": "r²SCAN", "starting_structure": "a calculated one from the Alexandria database"}, "values": {"electron_mass_mₑ": 11, "electron_masses_by_direction_mₑ": {"in the ab plane": 7.5, "along c": "over 50"}, "electron_density_of_states_mass_mₑ": 9.4, "effective_density_of_conduction_states_at_300_K_per_cm3": 7.3e+20, "conduction_bottom_at": "zone-boundary point k = (0.5, 0.5, 0)", "distance_to_the_next_conduction_band_of_its_spin_eV": 0.09, "hole_mass_mₑ": 6.7, "hole_masses_by_direction_mₑ": {"in the ab plane": 4.5, "along c": "over 50"}, "hole_density_of_states_mass_mₑ": 10, "effective_density_of_valence_states_at_300_K_per_cm3": 8.2e+20, "valence_top_at": "zone-boundary point k = (0.5, 0, 0.5)", "distance_to_the_next_valence_band_of_its_spin_eV": 0.05}, "ground_state": {"method": "r²SCAN", "program": "dft", "energy_above_hull_meV_per_atom": 78, "magnetic_order": "antiferromagnetic"}, "notes_on_the_results": {"notes": ["Electrons, whose edge lies at the zone-boundary point k = (0.5, 0.5, 0): 7.45 mₑ in the ab plane and 14000 along c, with a harmonic mean of 11.2. Their density-of-states mass, with all bands and valleys, is 9.44 mₑ. At the edge's own wavevector, the next band of its spin lies 0.10 eV higher. Among the states within 0.1 eV of the edge, that vertical distance falls to about 0.09 eV.", "Holes, whose edge lies at the zone-boundary point k = (0.5, 0, 0.5): 4.54 mₑ in the ab plane and 210 along c, with a harmonic mean of 6.74. Their density-of-states mass, with all bands and valleys, is 10.2 mₑ. At the edge's own wavevector, the next band of its spin lies 0.55 eV lower. Among the states within 0.1 eV of the edge, that vertical distance falls to about 0.05 eV.", "HSE06 puts the valence top at zone-boundary point k = (0, 0, 1), so the holes' masses may differ from these.", "The gap of these bands, 0.97 eV, is well under HSE06's, 2.54, so their edges may be other states than the real ones, or have other shapes.", "The remaining notes are on the crystal's structure and ground state.", "The ground state's moments on plutonium are the spins alone, without the orbital moments that spin–orbit coupling brings. The real moments on plutonium, and their order, may be quite different, or they may vanish.", "A distortion to a lower symmetry strains the crystal by up to 0.2% and shifts atoms by up to 0.06 Å, which is averaged out in the structure that is given."], "on_the_method": {"known_error": "We have no test on magnets or on bands as narrow as its electrons' and holes', whose masses depend strongly on the functional, and whose real carriers often hop as small polarons."}}, "run_times": {"this_property": ["r²SCAN single point with band energies, 5 runs (12 atoms, 243 k-points, spin-polarised): from 2.6 min (bands at 1 k-point) to 4.4 min (bands at 320 k-points) on 16 vCPUs (Intel Xeon), summing to 18 min.", "BoltzTraP2, band interpolation and Boltzmann transport (12 atoms, 14 bands, 344 irreducible k-points): 6 s on 4 vCPUs (AMD EPYC).", "Together these used 4.9 vCPU-hours."]}}